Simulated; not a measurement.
{"formula": "GdZnAsO", "space_group": "P4/nmm", "property": "orbital make-up of the electronic states", "method": {"name": "r²SCAN, with Löwdin's projections of the states", "program": "our DFT code", "known_error": "In our tests on 61 crystals, our DFT code and VASP agreed within 0.05 eV on a centre and 1 point on a share nine times in ten, but another choice of orbitals often changes a share by 10 to 60% of itself, and typically moves a centre by 0.1 eV, or by 0.3 for an early metal's d and 0.7 for a metal's p."}, "notes": ["Our DFT code projects the states on free atoms' orbitals, made orthogonal by Löwdin's method, and our own script averages over energy, so counts and shares are approximate.", "A shell's centre is the mean energy of the middle 80% of its filled states, over all its element's atoms, and its marks are the means around their 10% and 90% points. Its count includes its share of the bonds, so a formally empty shell has one too.", "What a shell has below the lowest energy that is counted, as in the 2s bands of N, O and F, is left out, so its count can be short.", "In our tests against measurement (in arXiv:1505.05245 and arXiv:2007.11150), r²SCAN put the d states of Zn and Cd 1.6 to 3.2 eV too high.", "r²SCAN puts Gd's filled 4f states about 3 eV too high, and its empty ones too low.", "Energies are from the valence-band top, and states are counted down to −12 eV, or −17 for Zn 3d and As 4s. A shell may have gaps between its marks, so its centre is a mean and needn't be a level. Weight in a distant band can pull a mark far out, and the centre too.", "The shares of the highest filled and the lowest empty state are means over any states that are degenerate with them. Those within 0.3 eV can differ, since a flatter band nearby can outweigh that state.", "The d shell of Gd is wide enough to take in part of the neighbours' states, so its weight in the filled states can be too high.", "These states are calculated without spin–orbit coupling, which would split Gd 4f.", "The remaining notes are on the crystal's structure and ground state.", "The gap in r²SCAN is typically 20 to 30% too narrow, by our tests.", "r²SCAN can choose the wrong magnetic order, or give one to a crystal that really has none."], "caution": "Some of these results are doubtful; see the notes after them.", "structure": {"origin_choice": 2, "cell": {"a": 3.967, "c": 8.923}, "sites": [["Gd", "2c", 0.25, 0.25, 0.3738], ["Zn", "2a", 0.75, 0.25, 0], ["As", "2c", 0.25, 0.25, 0.822], ["O", "2b", 0.75, 0.25, 0.5]], "relaxed_in": "r²SCAN", "starting_structure": "a calculated one from the Materials Project"}, "values": {"filled_shells": {"Gd 5d": {"electrons_per_atom": 1.4, "centre_eV": -4.44, "lower_mark_eV": -7.4, "upper_mark_eV": -2.0}, "Gd 4f": {"electrons_per_atom": 7.1, "centre_eV": -4.9, "lower_mark_eV": -5.2, "upper_mark_eV": -4.3}, "Zn 3d": {"electrons_per_atom": 10.0, "centre_eV": -7.51, "lower_mark_eV": -7.9, "upper_mark_eV": -7.2}, "As 4s": {"electrons_per_atom": 1.7, "centre_eV": -10.85, "lower_mark_eV": -12.0, "upper_mark_eV": -5.5}, "As 4p": {"electrons_per_atom": 4.5, "centre_eV": -2.71, "lower_mark_eV": -5.8, "upper_mark_eV": -0.8}, "O 2p": {"electrons_per_atom": 4.8, "centre_eV": -4.25, "lower_mark_eV": -5.5, "upper_mark_eV": -2.9}}, "shares_within_0.3_eV_of_the_valence_band_top_percent": {"As 4p": 83, "Gd 5d": 6, "Zn 3d": 4, "O 2p": 3, "Gd 4f": 1, "the rest": 3}, "shares_within_0.3_eV_of_the_conduction_band_bottom_percent": {"Gd 5d": 31, "Gd 4f": 17, "As 4p": 2, "O 2p": 2, "As 4s": 2, "Zn 3d": 1, "the rest": 45}, "shares_of_the_highest_filled_state_percent": {"As 4p": 84, "O 2p": 5, "Gd 5d": 5, "Zn 3d": 4, "Gd 4f": 1, "the rest": 2}, "shares_of_the_lowest_empty_state_percent": {"Gd 5d": 16, "Gd 4f": 16, "Zn 3d": 1, "the rest": 67}}, "ground_state": {"method": "r²SCAN", "program": "our DFT code", "energy_above_hull_meV_per_atom": 0, "magnetic_order": "antiferromagnetic"}, "notes_on_the_results": {"notes": ["The rest of the states lies in shells that aren't named, such as most elements' outer s, or in no orbital, as between the atoms. At the conduction-band bottom it is so large that the named shells are a poor description. Most metals' empty p shells aren't projected on, so their neighbours' counts and shares take in part of that weight."]}, "run_times": {"this_property": ["Our DFT code, r²SCAN single point with density of states (8 atoms, 147 k-points, 1,372-point k-mesh for the density of states, spin-polarised): 33 s on 16 vCPUs (AMD EPYC)."]}}